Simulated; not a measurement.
{"series": "Core levels after adsorption of the compounds M(OiPr)4 on hydroxylated α-Al₂O₃(0001), with 15.3 bridging OH per nm²", "what_changes": "the central atom M", "about": "These values are gathered from the members' own records, and the series may have further members that aren't given here. A pair of members is compared in the methods that have both. The methods disagree on it if two put it in opposite orders, each by more than any stated margin, and it's otherwise too close to tell if one is within that margin. Signs are counted likewise. A percentage is null where the mean size is within the margin. Agreement between methods doesn't show that they're right.", "quantities": [{"quantity": "shift of the named atom's line from the free molecule's, in eV", "methods_and_checks": ["Plane-wave PAW DFT in VASP 6.6.1, as the difference of total energies with and without a core hole, corrected on a surface for the hole's periodic images. Each functional takes the same structure, which r²SCAN+rVV10 in our DFT code relaxed, mostly from a learned potential's proposal. Each element's binding energies are tied to one measured line, so the functionals' agreement on their size shows little, and it's their changes between members that test them. The runs have a frozen core, and on our test molecules r²SCAN's 2p shifts of Al, Si, P and S were on average 6 to 7% larger than all-electron PySCF's, by up to 0.6 eV, and some metals' were off by as large a share or more. A small shift whose initial- and final-state parts nearly cancel can be off by a larger one. A member with unlike atoms of an element gives the sort that its note names. Unless the quantity names an element, that atom can be of another element from one member to the next, as the one that binds comes first. Outside metals each face has its own zero, its vacuum level, so a change of binding energy between faces includes that of their potentials, and spectra wouldn't show it as it stands. Members can differ in their site and coverage, and their own records have the known errors."], "members": [{"member": "Ti(OiPr)4", "note": "2p3/2 of Ti in Ti(OiPr)4, bonded to 4 O, and to O of the surface; counted from free Ti(OiPr)4's Ti bonded to 4 O; its own record has a doubt; its sort is unchecked against measurements. Its energy was slow to settle, probably as electrons drifted into a level that the hole pulls down, so every functional's value may include some or all of that transfer. Its values, but for PBEsol's, are from a second start, which stops sooner, with less transfer of electrons, and where a transfer is real the first may be the better.", "HSE06": -0.23, "PBEsol": -0.33}, {"member": "Hf(OiPr)4", "note": "4f7/2 of Hf in Hf(OiPr)4, bonded to 4 O, and to O of the surface; counted from free Hf(OiPr)4's Hf bonded to 4 O; its sort is unchecked against measurements", "r²SCAN": -0.48, "HSE06": -0.48, "PBEsol": -0.49}]}, {"quantity": "O 1s binding energy from the clean face's vacuum level, in eV", "methods_and_checks": ["Plane-wave PAW DFT in VASP 6.6.1, as the difference of total energies with and without a core hole, corrected on a surface for the hole's periodic images. Each functional takes the same structure, which r²SCAN+rVV10 in our DFT code relaxed, mostly from a learned potential's proposal. Each element's binding energies are tied to one measured line, so the functionals' agreement on their size shows little, and it's their changes between members that test them. The runs have a frozen core, and on our test molecules r²SCAN's 2p shifts of Al, Si, P and S were on average 6 to 7% larger than all-electron PySCF's, by up to 0.6 eV, and some metals' were off by as large a share or more. A small shift whose initial- and final-state parts nearly cancel can be off by a larger one. A member with unlike atoms of an element gives the sort that its note names. Unless the quantity names an element, that atom can be of another element from one member to the next, as the one that binds comes first. Outside metals each face has its own zero, its vacuum level, so a change of binding energy between faces includes that of their potentials, and spectra wouldn't show it as it stands. Members can differ in their site and coverage, and their own records have the known errors."], "members": [{"member": "Ti(OiPr)4", "note": "1s of O in Ti(OiPr)4, bonded to C and Ti; its sort is unchecked against measurements", "r²SCAN": 535.61, "HSE06": 535.6, "PBEsol": 535.72}, {"member": "Hf(OiPr)4", "note": "1s of O in Hf(OiPr)4, bonded to C and Hf; its sort is unchecked against measurements", "r²SCAN": 535.65, "HSE06": 535.57, "PBEsol": 535.8}], "agreement": {"margin": 0.1, "all methods": {"on_each_member's_sign": {"agree": 2, "disagree": 0}, "on_each_pair's_order": {"agree": 0, "disagree": 0, "too_close_to_tell": 1}}, "HSE06 against r²SCAN": {"on_each_member's_sign": {"agree": 2, "disagree": 0}, "on_each_pair's_order": {"agree": 0, "disagree": 0, "too_close_to_tell": 1}, "mean_difference": -0.045, "mean_absolute_difference_as_percent_of_the_mean_size": 0.0, "mean_absolute_difference_in_changes_between_members_as_percent_of_their_mean_size": null}, "PBEsol against r²SCAN": {"on_each_member's_sign": {"agree": 2, "disagree": 0}, "on_each_pair's_order": {"agree": 0, "disagree": 0, "too_close_to_tell": 1}, "mean_difference": 0.13, "mean_absolute_difference_as_percent_of_the_mean_size": 0.0, "mean_absolute_difference_in_changes_between_members_as_percent_of_their_mean_size": null}}}, {"quantity": "C 1s binding energy from the clean face's vacuum level, in eV", "methods_and_checks": ["Plane-wave PAW DFT in VASP 6.6.1, as the difference of total energies with and without a core hole, corrected on a surface for the hole's periodic images. Each functional takes the same structure, which r²SCAN+rVV10 in our DFT code relaxed, mostly from a learned potential's proposal. Each element's binding energies are tied to one measured line, so the functionals' agreement on their size shows little, and it's their changes between members that test them. The runs have a frozen core, and on our test molecules r²SCAN's 2p shifts of Al, Si, P and S were on average 6 to 7% larger than all-electron PySCF's, by up to 0.6 eV, and some metals' were off by as large a share or more. A small shift whose initial- and final-state parts nearly cancel can be off by a larger one. A member with unlike atoms of an element gives the sort that its note names. Unless the quantity names an element, that atom can be of another element from one member to the next, as the one that binds comes first. Outside metals each face has its own zero, its vacuum level, so a change of binding energy between faces includes that of their potentials, and spectra wouldn't show it as it stands. Members can differ in their site and coverage, and their own records have the known errors."], "members": [{"member": "Ti(OiPr)4", "note": "1s of C in Ti(OiPr)4, bonded to H, O and 2 C; the mean of 3 at 290.89 and 1 at 291.58 in r²SCAN; its sort is unchecked against measurements", "r²SCAN": 291.06, "HSE06": 291.12, "PBEsol": 291.08}, {"member": "Hf(OiPr)4", "note": "1s of C in Hf(OiPr)4, bonded to H, O and 2 C; its sort is unchecked against measurements", "r²SCAN": 290.85, "HSE06": 290.9, "PBEsol": 290.87}], "agreement": {"margin": 0.1, "all methods": {"on_each_member's_sign": {"agree": 2, "disagree": 0}, "on_each_pair's_order": {"agree": 1, "disagree": 0}}, "HSE06 against r²SCAN": {"on_each_member's_sign": {"agree": 2, "disagree": 0}, "on_each_pair's_order": {"agree": 1, "disagree": 0}, "mean_difference": 0.055, "mean_absolute_difference_as_percent_of_the_mean_size": 0.0, "mean_absolute_difference_in_changes_between_members_as_percent_of_their_mean_size": 4.8}, "PBEsol against r²SCAN": {"on_each_member's_sign": {"agree": 2, "disagree": 0}, "on_each_pair's_order": {"agree": 1, "disagree": 0}, "mean_difference": 0.02, "mean_absolute_difference_as_percent_of_the_mean_size": 0.0, "mean_absolute_difference_in_changes_between_members_as_percent_of_their_mean_size": 0.0}}}, {"quantity": "shift from the substrate's own line, of a surface atom that the species has changed, in eV", "methods_and_checks": ["Plane-wave PAW DFT in VASP 6.6.1, as the difference of total energies with and without a core hole, corrected on a surface for the hole's periodic images. Each functional takes the same structure, which r²SCAN+rVV10 in our DFT code relaxed, mostly from a learned potential's proposal. Each element's binding energies are tied to one measured line, so the functionals' agreement on their size shows little, and it's their changes between members that test them. The runs have a frozen core, and on our test molecules r²SCAN's 2p shifts of Al, Si, P and S were on average 6 to 7% larger than all-electron PySCF's, by up to 0.6 eV, and some metals' were off by as large a share or more. A small shift whose initial- and final-state parts nearly cancel can be off by a larger one. A member with unlike atoms of an element gives the sort that its note names. Unless the quantity names an element, that atom can be of another element from one member to the next, as the one that binds comes first. Outside metals each face has its own zero, its vacuum level, so a change of binding energy between faces includes that of their potentials, and spectra wouldn't show it as it stands. Members can differ in their site and coverage, and their own records have the known errors."], "members": [{"member": "Ti(OiPr)4", "note": "1s of surface O bonded to H and 2 Al, and to Ti of the species; its sort is unchecked against measurements", "r²SCAN": 1.37, "HSE06": 1.41, "PBEsol": 1.23}, {"member": "Hf(OiPr)4", "note": "1s of surface O bonded to H and 2 Al, and to Hf of the species; its sort is unchecked against measurements", "r²SCAN": 1.76, "HSE06": 1.81, "PBEsol": 1.62}], "agreement": {"margin": 0.1, "all methods": {"on_each_member's_sign": {"agree": 2, "disagree": 0}, "on_each_pair's_order": {"agree": 1, "disagree": 0}}, "HSE06 against r²SCAN": {"on_each_member's_sign": {"agree": 2, "disagree": 0}, "on_each_pair's_order": {"agree": 1, "disagree": 0}, "mean_difference": 0.045, "mean_absolute_difference_as_percent_of_the_mean_size": 2.9, "mean_absolute_difference_in_changes_between_members_as_percent_of_their_mean_size": 2.6}, "PBEsol against r²SCAN": {"on_each_member's_sign": {"agree": 2, "disagree": 0}, "on_each_pair's_order": {"agree": 1, "disagree": 0}, "mean_difference": -0.14, "mean_absolute_difference_as_percent_of_the_mean_size": 8.9, "mean_absolute_difference_in_changes_between_members_as_percent_of_their_mean_size": 0.0}}}]}